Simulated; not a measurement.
{"formula": "CoNi5", "space_group": "P4/mmm", "property": "surface energy and work function", "of": {"face": "(1 0 0)", "terminations": ["2 Ni (out of 3 Ni), with CoNi2 at 1.22 Å beneath it as cut", "Ni (out of 3 Ni), with CoNi2 at 1.23 Å beneath it as cut"]}, "method": {"name": "r²SCAN on a slab", "program": "dft", "known_error": "In our r²SCAN tests on four faces of Fe and Ni, work functions were 0.25 to 1.0 eV too low, and Fe's mean surface energy matched measurement; other magnets' are untested."}, "notes": ["The slab was started in the crystal's magnetic order, and no other was tried at the face.", "The surface stress is rough: in our test on one face of a metal, it went from 0.8 to 1.9 N/m with the mesh and the thickness.", "The moments are sizes, for each element's outermost atoms, however deep those lie. Each is within a sphere whose radius is about 0.4 of its atom's shortest bond, so a change in that bond at the face changes the value by that alone.", "The cut shares one plane's atoms unevenly between the two sides, and a face that ends in a whole plane can have very different values.", "The cut breaks 50.4 Ni–Ni (2.45 to 2.47 Å), 15.5 Co–Ni (2.47 Å) and 3.9 Co–Co (2.45 Å) bonds per nm², for the two new faces together.", "The slab's two sides differ, so its energy and stress are their means, and any pair of numbers is in the order of the terminations.", "The slab is bare and stoichiometric. A learned potential (PET-OMat) chose its cut and starting positions, from which r²SCAN relaxed it, with its middle held. A reconstruction may have been missed, and no other thickness was tried.", "The remaining notes are on the crystal's structure and ground state.", "r²SCAN puts the magnetic metals Cr, Fe and Co too low in energy beside many of their compounds, so one that has been made can seem unstable, most of all where that element is among its competing phases.", "r²SCAN can give a metal moments that are too large, or that the real one lacks, and can choose the wrong order."], "structure": {"cell": {"a": 2.45, "c": 10.532}, "sites": [["Co", "1a", 0, 0, 0], ["Ni", "1d", 0.5, 0.5, 0.5], ["Ni", "2g", 0, 0, 0.3349], ["Ni", "2h", 0.5, 0.5, 0.1672]], "relaxed_in": "r²SCAN", "starting_structure": "a calculated one from the Alexandria database", "slab": {"atoms": 30, "thickness_A": 12.2, "surface_cell": {"a": 2.45, "b": 10.53, "gamma": 90.0}}}, "values": {"mean_surface_energy_J_per_m2": 2.56, "work_function_eV": [4.42, 4.43], "mean_tensile_surface_stress_averaged_over_directions_N_per_m": 1.7, "outer_atoms_move_out_from_slab_middle_A": [{"Ni": -0.1}, {"Ni": -0.13}], "moment_within_spheres_of_topmost_atoms_μB": [{"Ni": 0.92, "Co": 2.06}, {"Ni": 0.86, "Co": 2.07}], "their_moment_within_spheres_in_the_crystal_μB": [{"Ni": 0.8, "Co": 2.0}, {"Ni": 0.78, "Co": 2.0}]}, "ground_state": {"method": "r²SCAN", "program": "dft", "energy_above_hull_meV_per_atom": 7, "magnetic_order": "ferromagnetic"}, "notes_on_the_results": {"notes": ["Another cut of this face gives 2.53 J/m², as the mean of its two sides.", "Another cut of this face gives 2.57 J/m²."]}, "run_times": {"this_property": ["The learned potential PET-OMat, first guess at the structure, which DFT may not use (6 atoms): 12 s on 4 vCPUs (AMD EPYC).", "The learned potential PET-OMat, screening and relaxations of candidate slabs, 3 runs (at most 96 atoms): from 21 s (1 face) to 2.8 min (14 faces) on 16 vCPUs (AMD EPYC), summing to 4.2 min.", "r²SCAN relaxation in a fixed cell, 4 runs (spin-polarised, cell with vacuum): from 86 s (36 atoms, 45 k-points, 4 steps) to 4.7 min (60 atoms, 30 k-points, 5 steps) on 16 vCPUs (AMD EPYC), summing to 12 min.", "r²SCAN relaxation in a fixed cell, 2 runs (6 atoms, 225 k-points, spin-polarised, cell with vacuum, 4 steps): 35 to 37 s each on 4 vCPUs.", "r²SCAN single point, 8 runs (spin-polarised): from 14 s (6 atoms, 3,703 k-points) to 4.5 min (60 atoms, 69 k-points, cell with vacuum) on 16 vCPUs (AMD EPYC), summing to 16 min.", "r²SCAN single point, 2 runs (6 atoms, 529 k-points, spin-polarised, cell with vacuum): 43 to 50 s each on 4 vCPUs.", "Together these used 8.8 vCPU-hours.", "These runs were for 6 cuts of its faces together."]}}